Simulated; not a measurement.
{"formula": "Fr2CrF5", "space_group": "P4/mmm", "property": "altermagnetism and spin splitting", "method": {"name": "r²SCAN+U (U = 1 eV on Cr)", "program": "dft", "known_error": "Its classing of a given order agreed with a second analysis for all 137 antiferromagnets in our tests, so it is as sure as the calculated order and structure."}, "notes": ["The values leave out spin–orbit coupling.", "The remaining notes are on the crystal's structure and ground state.", "Nearly all the compounds of Fr from which the hull is built are copies of like elements' compounds, so a missing competing phase is likelier than usual.", "In our tests on five chlorides and bromides, the gap in r²SCAN with a U was up to 1.5 eV too narrow. We have tested no fluoride, whose gap may be several eV too narrow.", "r²SCAN+U can choose the wrong magnetic order, or give one to a crystal that really has none."], "structure": {"cell": {"a": 6.78, "c": 3.983}, "sites": [["Fr", "2e", 0, 0.5, 0.5], ["Cr", "1a", 0, 0, 0], ["F", "1b", 0, 0, 0.5], ["F", "4j", 0.1984, 0.1984, 0]], "relaxed_in": "r²SCAN+U (U = 1 eV on Cr)", "starting_structure": "a guess, made by putting other elements into another crystal's structure, with its cell estimated from like compounds, by learned potentials and a fit to DFT's volumes"}, "values": {"is_altermagnet": false, "largest_spin_moment_within_a_sphere_μB": 2.39}, "ground_state": {"method": "r²SCAN+U", "program": "dft", "energy_above_hull_meV_per_atom": 0, "magnetic_order": "antiferromagnetic"}, "notes_on_the_results": {"notes": ["In the calculated order, spins are opposed in all of the Cr–Cr pairs at 3.98 Å. The real crystal's pattern can be another.", "It isn't an altermagnet, since a translation takes one spin's atoms to the other's, which makes the two spins' bands the same at every k-point. None of the orders that were searched is one."]}}